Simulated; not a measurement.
{"film": "amorphous AlN", "gas": "H₂O", "method": "Plane-wave PAW DFT in VASP 6.6.1, at Γ, in fixed periodic cells with one neutral molecule or atom of the gas. The learned potential PET-MAD-S 1.6, with D3, proposed the sites and paths, and chose the optimiser's steps. Any structure here was then relaxed on r²SCAN+rVV10's own forces, with a cutoff of 400 eV and VASP's standard PAW datasets for most non-metals. Those settings also gave the vibrations, and leave multiple bonds such as N₂'s about 1% too long. Energies are single points at those structures, with more accurate datasets and a cutoff of 600 eV, in r²SCAN+rVV10, rev-vdW-DF2, PBE0-D3(BJ) and r²SCAN. The last lacks long-range dispersion, and any of them may prefer another site or path than the first's. Spin is assumed to be absent. Energies have no zero-point or thermal term, unless they say so.", "cells": "The film is modelled by 6 periodic cells, with no surface, which were chosen from 12 for a low energy and a wide gap. First the learned potential PET-MAD-S 1.6 quenched them from the melt at a median of about 100 K/ps, with springs to keep hot anions from pairing. r²SCAN, in an earlier build of our DFT code, then aged each by keeping whichever of over 100 local disturbances lowered it, and r²SCAN+rVV10 relaxed it to zero stress. This case tried 5 of them, with their atoms relaxed again in VASP.", "check_against_measurements": "This case has no verdict of its own. r²SCAN+rVV10's medians, with zero-point energy, were compared with measurements by marks that were set beforehand. Plain, melt-quenched amorphous SiO₂ passes, against silica glass. For He, Ne, H₂, O₂, Ar and N₂ the barriers to diffusion are off by 0.11 eV (14%) on average, and the permeabilities, at 200 to 1,000 °C, by a factor of 5. With Kr too, the permeabilities' activation energies are off by 0.16 eV (19%). Ar's barriers are too high, and O₂'s and N₂'s too low. SiO₂ of ordinary density that was built by bond switching is too open: its permeabilities are about 30 times too high, and their activation energies just miss their mark of 25%. A looser set of four barriers to diffusion, whose real films may differ from these cells, is off by 44%, and misses its mark of 35%. He's in amorphous ZrSiO₄ is within 1%, and water's is too low by under 10% in SiO₂ and by about a quarter in porous SiCOH, but H₂'s in hydrogenated carbon is six times too high. Against membranes that probably have pores or defects, with no mark, the activation energies of He and H₂ in SiC:H are six to eight times too high, and in the most methylated SiCOH, He's is about 20% too high and CO₂'s a third of the measured one. So a deposited film may pass a gas far more easily than these cells do.", "known_errors": "These are of the barrier to permeation in r²SCAN+rVV10, with percentages of the values' mean size. A case's cells scatter by 0.42 eV (37%) on average, as a standard deviation, so a median of five is itself rough. In cells of 22 films, nearly all of light elements, eight k-points or single points in a second code (our DFT code) each moved it by under 0.01 eV (under 1%) on average. Relaxing at the final settings moved it by 0.02 eV (1%), mostly through one cell that fell by a fifth. In the learned potential, eight copies of the cell with one molecule lowered it by 0.04 eV (3%) on average, and by up to 0.12 eV, in the 20 that converged. A harder search from another seed gave the same value, to 0.03 eV, in 24 of 28 cells, a lower one in two, a higher one in one, and no path in one. ", "film_alone": {"atoms_in_a_cell": {"Al": 54, "N": 54}, "density_g_per_cm3": 3.12, "median_gap_at_Γ_eV": {"r²SCAN+rVV10": 2.69, "rev-vdW-DF2": 2.27, "PBE0-D3(BJ)": 4.21, "r²SCAN": 2.74}}, "definitions": "A cell's path is the lowest that was found on which the gas can go on without end, in any one direction, through the periodic film. A window is a narrow place between two voids, and a top is a maximum of the energy along a path. The barrier to permeation is the highest top's energy minus the free gas's, and is negative where the whole path lies below that. The barrier to diffusion is that top's energy minus the cell's lowest site's, for a gas that has come to equilibrium among the sites. The gas has to stay whole, with no new covalent bond, though it may bind to a metal's ion, and H₂O, NH₃, HF and H₂ to any cation. Nothing here includes pinholes, cracks, grain boundaries, pores wider than a cell or transport after a reaction, any of which can carry far more in a real film.", "cells_with_a_value": 0, "doubts": ["Some of these results are doubtful; see the notes after them."], "notes_on_the_results": {"doubts": ["The gas broke up or bonded to the film in 399 of the learned potential's 460 relaxations to a site. Those runs are left out. Many starts force it into tight places, so that share isn't a likelihood. Such a reaction could hold it more tightly, or carry it through in another form. A path also has to go round any hop in which it reacts, which can make the barrier far higher.", "There is no value in cell 1. The learned potential found no endless path on which the gas that it was shown stays whole, so DFT had none to try.", "There is no value in cells 2, 3, 4 and 5. The gas that the learned potential was shown reacted in at least four fifths of its first relaxations, so no path was searched for."]}, "run_times": ["r²SCAN+rVV10 relaxation and vibrations of the free gas, in VASP (3 atoms): 507 s on 16 vCPUs (Intel Xeon).", "single points in r²SCAN+rVV10, then rev-vdW-DF2, then r²SCAN, then PBE0-D3(BJ), in VASP, 11 runs (3 to 111 atoms): 158 to 1,229 s each on 16 vCPUs (AMD EPYC, Intel Xeon).", "r²SCAN+rVV10 relaxation of the film alone, in VASP, 8 runs (108 atoms): 91 to 619 s each on 16 vCPUs (AMD EPYC, Intel Xeon).", "the search for sites and paths with the learned potential PET-MAD-S 1.6, 5 runs (111 atoms): 395 to 1,027 s each on 16 vCPUs (AMD EPYC).", "r²SCAN+rVV10 relaxation of the gas at a site, in VASP, 8 runs (111 atoms): 113 to 415 s each on 16 vCPUs (AMD EPYC, Intel Xeon).", "single points in r²SCAN+rVV10, in VASP, 5 runs (108 atoms): 184 to 293 s each on 16 vCPUs (AMD EPYC, Intel Xeon).", "r²SCAN+rVV10 vibrations of the gas in the held film, in VASP, 5 runs (111 atoms): 615 to 1,607 s each on 16 vCPUs (AMD EPYC, Intel Xeon)."]}